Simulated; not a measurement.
{"formula": "In2O3", "space_group": "Pbcn", "property": "self-trapping of a carrier as a small polaron", "of": {"carrier": "electron"}, "method": {"name": "r²SCAN supercell at one k-point, searched from several distortions in PBEsol, with the carrier's self-interaction avoided by taking its energy from an orbital of the distorted, neutral cell and its forces from a run with a twentieth of it", "program": "VASP 6.6.1, with our DFT code for the permittivities", "known_error": "In 34 cases in oxides and halides, of which only three were free holes, it agreed with measurement on whether a carrier traps itself."}, "notes": ["A starting distortion around a single atom was calculated for In, and for no other element.", "The remaining notes are on the crystal's structure and ground state.", "The gap of an oxide of Zn, Cd, In or tetravalent Sn in r²SCAN is often half the real one."], "caution": "The crystal's structure or ground state is in some doubt; see the notes after the results.", "values": {"trapping_energy_eV": 0.0}, "structure": {"cell": {"a": 7.974, "b": 5.516, "c": 5.611}, "sites": [["In", "8d", 0.1146, 0.2475, 0.0288], ["O", "4c", 0, 0.9573, 0.25], ["O", "8d", 0.1508, 0.3903, 0.3955]], "relaxed_in": "r²SCAN", "starting_structure": "a calculated one from the Materials Project"}, "ground_state": {"method": "r²SCAN", "program": "our DFT code", "energy_above_hull_meV_per_atom": 39, "magnetic_order": "none"}, "notes_on_the_results": {"notes": ["The supercell has 80 atoms, and its images lie 11.0 Å apart. In that cell, at one mean-value k-point, away from Γ, VASP relaxed two starting distortions with PBEsol, in which none bound the electron, and then the likeliest of them with r²SCAN. In r²SCAN, at that k-point, the undistorted cell's lowest empty orbital is 51% on In and 49% on O, counting only what lies within spheres about the atoms, which would miss much of it if it is s-like.", "No self-trapped electron was found. From the likeliest starting structure it spread too far to count as localised in both functionals, even when the forces that it exerts on the atoms were artificially increased. So the trapping energy is given as 0. A large polaron, wider than the cell, isn't ruled out.", "The remaining notes are on the crystal's structure and ground state.", "The crystal lies 39 meV per atom above another structure of this formula, a measured one (COD 2310009) in space group Ia-3."]}, "run_times": {"this_property": ["Our DFT code, r²SCAN single point (20 atoms, 36 k-points): 10 s on 4 vCPUs (AMD EPYC).", "Our DFT code, r²SCAN DFPT Γ-point phonons, permittivity and Born charges with their ground state (20 atoms, 72 k-points, further k-points of its own for the field's response): 2.3 min on 16 vCPUs (AMD EPYC)."]}}